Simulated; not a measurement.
{"formula": "PdSi3P2", "space_group": "P1", "property": "elastic stiffness", "method": {"name": "r²SCAN, from the stresses under strains of about 1% with the atoms relaxed, at 0 K", "program": "dft", "known_error": "In our tests of r²SCAN on semiconductors and insulators without moments, the bulk modulus was typically 6% from the measured one (167 crystals), and the shear modulus 4%, mostly too high (57). The strained cells have tetrahedra with Blöchl's correction."}, "notes": ["The constants are the independent ones, in Voigt's notation, with x along a and y in the plane of a and b.", "The first three moduli are a polycrystal's, as Hill's means of Reuss's and Voigt's bounds, and they give the sound speeds and the Debye temperature. The hydrostatic bulk modulus is a single crystal's, in the limit of zero pressure. The minimum conductivity is Cahill's estimate of what vibrations alone would carry in the same solid fully disordered, at high temperature, and isn't the crystal's.", "An elastically stable crystal can still have unstable vibrations."], "caution": "The crystal's structure or ground state is in some doubt; see the notes after the results.", "structure": {"cell": {"a": 4.85, "b": 5.545, "c": 8.098, "alpha": 91.87, "beta": 93.23, "gamma": 108.1}, "sites": [["Pd", "1a", 0, 0, 0], ["Pd", "1a", 0.1436, 0.2787, 0.4409], ["Si", "1a", 0.2051, 0.736, 0.8371], ["Si", "1a", 0.32, 0.0296, 0.2464], ["Si", "1a", 0.4994, 0.3067, 0.6749], ["Si", "1a", 0.7111, 0.6155, 0.111], ["Si", "1a", 0.8085, 0.2443, 0.1962], ["Si", "1a", 0.8124, 0.8882, 0.5132], ["P", "1a", 0.3404, 0.4058, 0.921], ["P", "1a", 0.4399, 0.6766, 0.3257], ["P", "1a", 0.6425, 0.9798, 0.7578], ["P", "1a", 0.9401, 0.5543, 0.6038]], "relaxed_in": "r²SCAN", "starting_structure": "a calculated one from the Alexandria database"}, "values": {"bulk_modulus_GPa": 116, "shear_modulus_GPa": 77.4, "young_modulus_GPa": 190, "poisson_ratio": 0.23, "elastically_stable": true, "elastic_constants_GPa": {"C11": 175, "C12": 70.6, "C13": 90.1, "C22": 237, "C23": 56.2, "C33": 205, "C44": 77.1, "C55": 111, "C66": 97.3, "C14": 10.3, "C15": 4.3, "C16": -13.2, "C24": -23.9, "C25": -23.8, "C26": 9.0, "C34": 14.6, "C35": 17.3, "C36": -6.7, "C45": -9.0, "C46": -21.1, "C56": 6.0}, "density_g_per_cm3": 4.07, "hydrostatic_bulk_modulus_GPa": 116, "bulk_modulus_bounds_GPa": [116, 117], "shear_modulus_bounds_GPa": [71.0, 83.7], "universal_anisotropy_index": 0.89, "bulk_over_shear_modulus": 1.51, "young_moduli_along_x_y_z_GPa": [123, 185, 151], "linear_compressibilities_along_x_y_z_per_TPa": [3.3, 2.56, 2.75], "longitudinal_sound_speed_km_per_s": 7.35, "transverse_sound_speed_km_per_s": 4.36, "mean_sound_speed_km_per_s": 4.83, "debye_temperature_K": 557, "minimum_lattice_thermal_conductivity_W_per_m_K": 1.3}, "ground_state": {"method": "r²SCAN", "program": "dft", "energy_above_hull_meV_per_atom": 7, "magnetic_order": "none"}, "notes_on_the_results": {"notes": ["The remaining notes are on the crystal's structure and ground state.", "In r²SCAN, a gap as narrow as this crystal's is often half the real one, or less."]}, "run_times": {"this_property": ["r²SCAN relaxation in a fixed cell for the elastic constants, 12 runs (12 atoms, 1,512 k-points): from 83 s (5 steps) to 1.9 min (7 steps) on 16 vCPUs (AMD EPYC), summing to 20 min."]}}